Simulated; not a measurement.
{"formula": "Ti2MnPt", "space_group": "Fm-3m", "property": "plasma frequency and Fermi velocity", "method": {"name": "r²SCAN", "program": "The DFT code and BoltzTraP2 26.3.1", "known_error": "In our tests on 28 metals, its plasma frequencies missed the measured ones by 13% in the median and were mostly too high, most of all in the magnets Fe and FeSn, at 1.7 and 2.6 times the measured."}, "notes": ["BoltzTraP2 interpolated the bands from 286 irreducible k-points. The sums over the Fermi surface are at 300 K, without spin–orbit coupling. The plasma frequency is Drude's, unscreened. All electrons are taken to have one mean free path λ, which isn't calculated. Correlations that make electrons heavier are left out.", "These are the figures of the magnetic order that is given, and can change much with that order.", "The remaining notes are on the crystal's structure and ground state.", "r²SCAN can give a metal moments that are too large, or that the real one lacks, and can choose the wrong order."], "structure": {"cell": {"a": 6.225}, "sites": [["Ti", "8c", 0.25, 0.25, 0.25], ["Mn", "4a", 0, 0, 0], ["Pt", "4b", 0.5, 0.5, 0.5]], "relaxed_in": "r²SCAN", "starting_structure": "a calculated one from the Alexandria database"}, "values": {"plasma_frequency_eV": 5.03, "rms_fermi_velocity_1e5_m_per_s": 3.81, "resistivity_times_mean_free_path_1e-16_ohm_m2": 8.57, "spin_polarisation_of_current_percent": 42}, "ground_state": {"method": "r²SCAN", "program": "dft", "energy_above_hull_meV_per_atom": 88, "magnetic_order": "ferrimagnetic"}, "notes_on_the_results": {"notes": ["The mean plasma frequency is 4.24 eV for the majority spin and 2.70 eV for the minority spin, which add in squares. In these sums the two spins have 0.34 and 0.66 states per eV and atom, with root-mean-square velocities of 5.51 and 2.52 × 10⁵ m/s. With one relaxation time, the current's spin polarisation is 42%, in favour of the majority spin.", "The remaining notes are on the crystal's structure and ground state.", "Another structure of this formula, one from OQMD in space group P4/mmm, lies 66 meV per atom below the crystal."]}, "run_times": {"this_property": ["r²SCAN single point with band energies, 5 runs (4 atoms, 15×15×15 k-mesh, spin-polarised): from 26 s (bands at 286 k-points) to 54 s (bands at 56 k-points) on 4 vCPUs (Intel Xeon), summing to 3.1 min.", "BoltzTraP2, band interpolation and Boltzmann transport, 3 runs (4 atoms, 12 bands): from 21 s (56 irreducible k-points) to 26 s (120 irreducible k-points) on 4 vCPUs, summing to 71 s.", "Together these used 17 vCPU-minutes."]}}